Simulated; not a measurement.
{"formula": "Ca3Ga3SbSi2O14", "space_group": "P321", "property": "relaxed structure and formation energy", "method": {"name": "r²SCAN", "program": "dft", "known_error": "On oxides and halides in our tests, it missed measured formation enthalpies by 0.07 eV per atom and volumes by 1% on average. Its competing phases and elements may have used one too. Put on one zero, their energies agreed within 0.13 meV per atom in nine of ten, but about one magnetic run in fifty ended in another state."}, "notes": ["A learned potential took the relaxation's first steps, and DFT finished it. No distortion of lower symmetry was looked for, except any that an order of spins or orbitals brings, so the crystal may be unstable against one.", "The values with spin–orbit coupling rest on a further run, with no atom moved. All the others leave it out.", "The hull is built from a list of measured and predicted phases of these elements, in the same method. Most of those were relaxed by a learned potential and then loosely by DFT, which in a few left the potential's cell as it was.", "A label such as O1 counts that element's sites, in the structure's order.", "Our list of phases has no other structure of this formula, so none was compared.", "The gap in r²SCAN is typically 20 to 30% too narrow, by our tests."], "structure": {"cell": {"a": 8.099, "c": 4.994}, "sites": [["Ca", "3e", 0.4265, 0, 0], ["Ga", "3f", 0.7467, 0, 0.5], ["Sb", "1a", 0, 0, 0], ["Si", "2d", "1/3", "2/3", 0.4512], ["O", "2d", "1/3", "2/3", 0.7712], ["O", "6g", 0.0857, 0.2256, 0.7661], ["O", "6g", 0.156, 0.68, 0.3128]], "relaxed_in": "r²SCAN", "before_relaxation": {"source": "a calculated one from the Materials Cloud three-dimensional crystals database, as copied in the data set Massive Atomic Diversity", "space_group": "P321", "cell": {"a": 8.074, "c": 4.999}, "sites": [["Ca", "3e", 0.4276, 0, 0], ["Ga", "3f", 0.7482, 0, 0.5], ["Sb", "1a", 0, 0, 0], ["Si", "2d", "1/3", "2/3", 0.4509], ["O", "2d", "1/3", "2/3", 0.7727], ["O", "6g", 0.0824, 0.2268, 0.7645], ["O", "6g", 0.1542, 0.6787, 0.3094]]}}, "values": {"formation_energy_eV_per_atom": -2.688, "energy_above_hull_meV_per_atom": 0, "cohesive_energy_eV_per_atom": 5.58, "band_gap_eV": 4.42, "gap_is_direct": false, "least_direct_gap_eV": 4.54, "density_g_per_cm3": 4.28, "volume_Å3_per_atom": 12.33, "magnetic_order": "none", "formation_energy_with_spin_orbit_eV_per_atom": -2.686, "band_gap_with_spin_orbit_eV": 4.42, "least_direct_gap_with_spin_orbit_eV": 4.53, "dimensions_of_bonding": 3, "is_polar": false, "nearest_neighbours_Å": {"Si–O": 1.6, "Ga–O": 1.83, "Sb–O": 1.98, "Ca–O": 2.37}, "neighbours": {"Ca": "8 O (4 at 2.37 to 2.38 and 4 at 2.67 to 2.88 Å)", "Ga": "4 O (2 at 1.83 and 2 at 1.86 Å) [GaO₄ tetrahedron, angles 102 to 129°]", "Sb": "6 O at 1.98 Å [SbO₆ octahedron, angles 83 to 101°]", "Si": "4 O (1 at 1.60 and 3 at 1.65 Å) [SiO₄ tetrahedron, angles 104 to 115°]", "O1": "1 Si at 1.60 Å and 3 Ca at 2.67 Å", "O2": "1 Ga at 1.83 Å, 1 Sb at 1.98 Å (Ga–O–Sb 116°) and 1 Ca at 2.37 Å", "O3": "1 Si at 1.65 Å, 1 Ga at 1.86 Å (Si–O–Ga 123°) and 2 Ca at 2.38 and 2.88 Å"}, "shortest_distances_of_other_pairs_Å": {"Ga–Si": 3.09, "Ga–Sb": 3.23, "Ca–Si": 3.3, "Ca–Sb": 3.45, "Ga–Ga": 3.55, "Ca–Ga": 3.6}, "lowest_mixture_of_other_formulas": [{"formula": "Ca3Ga2Si3O12", "space_group": "Ia-3d", "share_of_atoms": 0.58, "formation_energy_eV_per_atom": -2.996, "structure_is_from": "the Materials Project"}, {"formula": "Ca2Sb2O7", "space_group": "Imma", "share_of_atoms": 0.239, "formation_energy_eV_per_atom": -2.36, "structure_is_from": "the Materials Project"}, {"formula": "Ga2O3", "space_group": "C2/m", "share_of_atoms": 0.181, "formation_energy_eV_per_atom": -2.087, "structure_is_from": "the Materials Project"}], "energy_above_that_mixture_meV_per_atom": -9}, "notes_on_the_results": {"notes": ["Through its 8 O, Ca shares edges with 4 Ca, 1 Sb and 2 Si, and corners with 6 Ga and 2 Si. Through its 4 O, Ga shares corners with 6 Ca, 2 Sb and 2 Si. Through its 6 O, Sb shares edges with 3 Ca, and corners with 6 Ga. Through its 4 O, Si shares edges with 3 Ca, and corners with 3 Ca and 3 Ga.", "The formation energy is relative to fcc Ca, α-Ga, rhombohedral Sb, diamond Si and O₂ molecules.", "No moments survive from a start with parallel spins.", "The band gap is indirect, from a point near k = (0.17, 0, 0.47) to Γ. The least direct gap lies at Γ. Here k is in the reciprocal axes of the conventional cell."]}, "run_times": {"relaxation_and_ground_state": ["The learned potential PET-MAD, first guess at the structure, which DFT may not use (23 atoms): 12 s on 4 vCPUs (AMD EPYC).", "r²SCAN single point, 3 runs (23 atoms): from 15 s (36 k-points) to 33 s (180 k-points) on 4 vCPUs (AMD EPYC), summing to 79 s.", "r²SCAN relaxation (23 atoms, 36 k-points, 5 steps): 27 s on 4 vCPUs (AMD EPYC).", "r²SCAN single point with band energies (23 atoms, 36 k-points, bands at 55 k-points): 13 s on 16 vCPUs (AMD EPYC).", "r²SCAN single point with band energies (23 atoms, 36 k-points, bands at 22 k-points): 28 s on 4 vCPUs (AMD EPYC).", "r²SCAN+SOC single point with band energies (23 atoms, 36 k-points, bands at 10 k-points): 22 s on 16 vCPUs (AMD EPYC).", "Together these used 19 vCPU-minutes."]}}